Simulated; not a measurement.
{"formula": "C6H6N2O8U", "space_group": "Pc", "property": "orbital make-up of the electronic states", "method": {"name": "r²SCAN+rVV10, with Löwdin's projections of the states", "program": "our DFT code", "known_error": "In our tests on 61 crystals, our DFT code and VASP agreed within 0.05 eV on a centre and 1 point on a share nine times in ten, but another choice of orbitals often changes a share by 10 to 60% of itself, and typically moves a centre by 0.1 eV, or by 0.3 for an early metal's d and 0.7 for a metal's p."}, "notes": ["Our DFT code projects the states on free atoms' orbitals, made orthogonal by Löwdin's method, and our own script averages over energy, so counts and shares are approximate.", "A shell's centre is the mean energy of the middle 80% of its filled states, over all its element's atoms, and its marks are the means around their 10% and 90% points. Its count includes its share of the bonds, so a formally empty shell has one too.", "Energies are from the valence-band top, and states are counted down to −12 eV. A shell may have gaps between its marks, so its centre is a mean and needn't be a level. Weight in a distant band can pull a mark far out, and the centre too.", "In reality the 5f states of U are much changed by spin–orbit coupling and by correlation, which are left out, so their figures are only a rough guide.", "The shares of the highest filled and the lowest empty state are means over any states that are degenerate with them. Those within 0.3 eV can differ, since a flatter band nearby can outweigh that state.", "The rest of the states lies in shells that aren't named, such as most elements' outer s, or in no orbital, as between the atoms. Most metals' empty p shells aren't projected on, so their neighbours' counts and shares take in part of that weight.", "The d shell of U is wide enough to take in part of the neighbours' states, so its weight in the filled states can be too high.", "The remaining notes are on the crystal's structure and ground state.", "Where empty 5f levels set the gap, that in r²SCAN+rVV10 can be far narrower than a hybrid functional's, and we haven't tested it against measurement.", "With spin–orbit coupling a gap in r²SCAN+rVV10 is usually too narrow, so it needn't be nearer the real one than the gap without."], "caution": "Some of these results are doubtful; see the notes after them.", "values": {"filled_shells": {"U 6d": {"electrons_per_atom": 1.7, "centre_eV": -3.52, "lower_mark_eV": -6.6, "upper_mark_eV": -2.0}, "U 5f": {"electrons_per_atom": 2.6, "centre_eV": -1.87, "lower_mark_eV": -4.1, "upper_mark_eV": -0.7}, "C 2p": {"electrons_per_atom": 2.4, "centre_eV": -5.52, "lower_mark_eV": -10.5, "upper_mark_eV": -0.9}, "O 2p": {"electrons_per_atom": 4.6, "centre_eV": -3.02, "lower_mark_eV": -6.9, "upper_mark_eV": -0.7}, "N 2p": {"electrons_per_atom": 3.6, "centre_eV": -4.2, "lower_mark_eV": -9.9, "upper_mark_eV": -1.0}, "H 1s": {"electrons_per_atom": 0.5, "centre_eV": -6.31, "lower_mark_eV": -9.3, "upper_mark_eV": -3.4}}, "shares_within_0.3_eV_of_the_valence_band_top_percent": {"O 2p": 54, "C 2p": 21, "N 2p": 15, "U 5f": 2, "H 1s": 2, "U 6d": 1, "the rest": 6}, "shares_within_0.3_eV_of_the_conduction_band_bottom_percent": {"U 5f": 93, "O 2p": 3, "C 2p": 1, "U 6d": 1, "N 2p": 1, "the rest": 1}, "shares_of_the_highest_filled_state_percent": {"O 2p": 52, "N 2p": 18, "C 2p": 17, "U 5f": 3, "H 1s": 2, "the rest": 7}, "shares_of_the_lowest_empty_state_percent": {"U 5f": 97, "C 2p": 1, "O 2p": 1, "N 2p": 1}}, "structure": {"cell": {"a": 5.319, "b": 6.225, "c": 14.466, "beta": 99.02}, "sites": [["U", "2a", -0.0072, 0.1988, -0.0005], ["C", "2a", 0.0677, 0.3045, 0.7827], ["C", "2a", 0.2048, 0.0953, 0.7915], ["C", "2a", 0.3156, 0.2068, 0.3775], ["C", "2a", 0.3531, 0.03, 0.7255], ["C", "2a", 0.3682, 0.1529, 0.6362], ["C", "2a", 0.4705, 0.2688, 0.3129], ["O", "2a", 0.0914, 0.4183, 0.7144], ["O", "2a", 0.1843, 0.1156, 0.5686], ["O", "2a", 0.2867, 0.3362, 0.0294], ["O", "2a", 0.5549, 0.2661, 0.6334], ["O", "2a", 0.7014, 0.0598, 0.9692], ["O", "2a", 0.8161, 0.4405, 0.5113], ["O", "2a", 0.8933, 0.231, 0.1522], ["O", "2a", 0.9436, 0.351, 0.8484], ["N", "2a", 0.1886, 0.0219, 0.3678], ["N", "2a", 0.4916, 0.1491, 0.2383], ["H", "2a", 0.3037, 0.3021, 0.4392], ["H", "2a", 0.5853, 0.4136, 0.3231], ["H", "2a", 0.6852, 0.4015, 0.55], ["H", "2a", 0.7295, 0.1981, 0.1754], ["H", "2a", 0.9512, 0.3361, 0.531], ["H", "2a", 0.9616, 0.3675, 0.1844]], "relaxed_in": "r²SCAN+rVV10", "starting_structure": "a measured one from the Crystallography Open Database"}, "ground_state": {"method": "r²SCAN+rVV10", "program": "our DFT code", "energy_above_hull_meV_per_atom": 168, "magnetic_order": "none"}, "notes_on_the_results": {"notes": ["What a shell has below the lowest energy that is counted, as in the 2s bands of N, O and F, is left out, so its count can be short. That limit may run through a band here, so the marks and centres of C 2p may depend on it."]}, "run_times": {"this_property": ["Our DFT code, r²SCAN+rVV10 single point with density of states (46 atoms, 60 k-points, 396-point k-mesh for the density of states): 2.7 min on 16 vCPUs (AMD EPYC)."]}}